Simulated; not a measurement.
{"formula": "RhSnF6", "space_group": "P-1", "property": "band gap", "method": {"name": "HSE06, without phonons or spin–orbit coupling", "program": "dft", "known_error": "In our one test on a magnet of a 4d or 5d metal HSE06's gap was about 2 eV wider than the measured one, and in 44 magnetic insulators of 3d metals it missed by 0.7 eV on average."}, "notes": ["The least direct gap is taken within one spin.", "HSE06's band edges were sought on its k-mesh, at points where the ground state's bands lie at or near their edges, and where its own levels pointed to a narrower gap. So a place that symmetry doesn't fix is usually taken from those bands, and is only rough.", "Excitations within a partly filled d shell can absorb light far below this gap.", "Spin–orbit coupling, which is left out, may change this gap.", "An atomic sphere holds only a third to three quarters of a 4d or 5d ion's spin.", "Coordinates of k are in the reciprocal axes of the conventional cell.", "The remaining notes are on the crystal's structure and ground state.", "The magnetic orders were compared without spin–orbit coupling, which is strong on Rh, and can change which is lowest.", "r²SCAN can choose the wrong magnetic order, or give one to a crystal that really has none."], "caution": "The crystal's structure or ground state is in some doubt; see the notes after the results.", "values": {"band_gap_eV": 2.9, "gap_type": "indirect", "valence_top_at": "Γ", "conduction_bottom_at": "near k = (0.47, 0.25, 0.51)", "least_direct_gap_eV": 3.07, "least_direct_gap_at": "near k = (0.51, 0.26, 0.49)", "band_gap_with_spin_orbit_eV": null, "sizes_of_the_largest_moments_within_atomic_spheres_μB": {"Rh": 0.71}}, "structure": {"cell": {"a": 5.062, "b": 5.143, "c": 5.527, "alpha": 64.28, "beta": 89.51, "gamma": 61.48}, "sites": [["Rh", "1a", 0, 0, 0], ["Sn", "1f", 0.5, 0, 0.5], ["F", "2i", 0.1121, 0.143, 0.2566], ["F", "2i", 0.2493, 0.1573, 0.7437], ["F", "2i", 0.4301, 0.4499, 0.2736]], "relaxed_in": "r²SCAN", "starting_structure": "a guess, made by putting other elements into another crystal's structure, and relaxing or resizing it with learned potentials"}, "ground_state": {"method": "r²SCAN", "program": "dft", "energy_above_hull_meV_per_atom": 53, "band_gap_eV": 1.08, "band_gap_with_spin_orbit_eV": 1.03, "magnetic_order": "ferromagnetic", "kind_of_order_is_decided_in_this_method": false}, "notes_on_the_results": {"notes": ["Both edges belong to the majority spin.", "HSE06 with spin–orbit coupling isn't set up here for magnets. The change that the coupling makes in r²SCAN would leave a gap of 2.85 eV, but what it does to this partly filled shell there needn't hold in HSE06.", "The remaining notes are on the crystal's structure and ground state.", "The crystal's relaxation began in space group R-3 with 8 atoms in the primitive cell, and didn't keep that symmetry.", "The magnetic order is undecided, since the lowest states are too close to rank with confidence."]}, "run_times": {"this_property": ["HSE06 single point with band energies (8 atoms, 4×4×4 k-mesh, bands at 2 k-points, spin-polarised): 23 s on 16 vCPUs (AMD EPYC)."]}}